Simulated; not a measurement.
{"formula": "Rb3TmY2Se6", "space_group": "C2/m", "property": "effective masses", "method": {"name": "r²SCAN+rVV10 without spin–orbit coupling or phonons, as the bare bands' conductivity masses, averaged over each edge's carriers at 300 K", "program": "Our DFT code and BoltzTraP2 26.3.1", "known_error": "We have no test with 4f electrons in the core, and in our tests against HSE06 with spin–orbit coupling, r²SCAN's mean masses were 8% off for the electrons of 12 semiconductors and 13% off for the holes of nine, which were mostly too light."}, "notes": ["A carrier's mass is the harmonic mean over directions.", "The distance to the next band is the least at one k-point, among the states within 0.1 eV of the edge.", "Real 4f levels, which are left out, can lie within the gap, and then take the place of a band edge.", "Coordinates of k are in the reciprocal axes of the conventional cell.", "The remaining notes are on the crystal's structure and ground state.", "Tm is calculated as trivalent, with its 4f electrons held in the core, so their moment and levels are left out. Its PAW file is pslibrary's, regenerated with an added f projector that was set by agreement with VASP.", "Tm's empty 4f level may really lie below the conduction band, and narrow the gap.", "The gap in r²SCAN+rVV10 is usually too narrow, unless a real 4f level lies inside it."], "structure": {"cell": {"a": 7.236, "b": 12.537, "c": 8.252, "beta": 107}, "sites": [["Rb", "2a", 0, 0, 0], ["Rb", "4g", 0, 0.3324, 0], ["Tm", "2d", 0, 0.5, 0.5], ["Y", "4h", 0, 0.1666, 0.5], ["Se", "4i", 0.2362, 0, 0.697], ["Se", "8j", 0.2303, 0.3353, 0.6966]], "relaxed_in": "r²SCAN+rVV10", "starting_structure": "a calculated one from the Alexandria database"}, "values": {"electron_mass_mₑ": 0.53, "electron_masses_by_direction_mₑ": {"along b": 0.47, "along a": 0.47, "normal to the ab plane": 0.69}, "electron_density_of_states_mass_mₑ": 1.3, "effective_density_of_conduction_states_at_300_K_per_cm3": 3.9e+19, "conduction_bottom_at": "zone-boundary point k = (0, 1, 0)", "distance_to_the_next_conduction_band_eV": 0.32, "hole_mass_mₑ": 0.74, "hole_masses_by_direction_mₑ": {"along a": 0.53, "along b": 0.53, "normal to the ab plane": 3.6}, "hole_density_of_states_mass_mₑ": 1.4, "effective_density_of_valence_states_at_300_K_per_cm3": 4.3e+19, "valence_top_at": "Γ", "distance_to_the_next_valence_band_eV": 0.0}, "ground_state": {"method": "r²SCAN+rVV10", "program": "our DFT code", "energy_above_hull_meV_per_atom": 1, "magnetic_order_without_4f_moments": "none"}, "notes_on_the_results": {"notes": ["Two bands meet at the valence top, to within 5 meV."]}, "run_times": {"this_property": ["Our DFT code, r²SCAN+rVV10 single point with band energies, 6 runs (12 atoms, 30 k-points): from 16 s (bands at 55 k-points) to 50 s (bands at 303 k-points) on 16 vCPUs (Intel Xeon), summing to 3.2 min.", "BoltzTraP2, band interpolation and Boltzmann transport (12 atoms, 6 bands, 665 irreducible k-points): 40 s on 4 vCPUs (AMD EPYC).", "Together these used 54 vCPU-minutes."]}}